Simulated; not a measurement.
{"formula": "ZnMn2(PO4)2·H2O", "space_group": "P2_1/c", "property": "altermagnetism and spin splitting", "method": {"name": "r²SCAN+U (U = 1.7 eV on Mn)", "program": "dft", "known_error": "Its classing of a given order agreed with a second analysis for all 137 antiferromagnets in our tests, so it is as sure as the calculated order and structure."}, "notes": ["The remaining notes are on the crystal's structure and ground state.", "In our tests on oxides of divalent Mn or Ni, the gap in r²SCAN with a U was mostly too narrow, by up to 1.8 eV.", "r²SCAN+U can choose the wrong magnetic order, or give one to a crystal that really has none."], "caution": "The crystal's structure or ground state is in some doubt; see the notes after the results.", "structure": {"cell": {"a": 8.186, "b": 10.179, "c": 9.426, "beta": 118.08}, "sites": [["Zn", "4e", 0.0657, 0.1192, 0.4383], ["Mn", "4e", 0.2607, 0.6157, 0.7809], ["Mn", "4e", 0.4197, 0.6402, 0.5334], ["H", "4e", 0.1972, 0.0965, 0.8227], ["H", "4e", 0.2682, 0.1301, 0.0013], ["P", "4e", 0.0229, 0.1773, 0.1352], ["P", "4e", 0.3756, 0.5846, 0.1726], ["O", "4e", 0.0279, 0.7215, 0.7707], ["O", "4e", 0.1128, 0.063, 0.2583], ["O", "4e", 0.1503, 0.6322, 0.5167], ["O", "4e", 0.1642, 0.2338, 0.0869], ["O", "4e", 0.1721, 0.5326, 0.0935], ["O", "4e", 0.3049, 0.0854, 0.9275], ["O", "4e", 0.3925, 0.6852, 0.3001], ["O", "4e", 0.4115, 0.6499, 0.0427], ["O", "4e", 0.4913, 0.5316, 0.7524]], "relaxed_in": "r²SCAN+U (U = 1.7 eV on Mn)", "starting_structure": "a measured one from the Crystallography Open Database"}, "values": {"is_altermagnet": false, "largest_spin_moment_within_a_sphere_μB": 4.27, "best_other_order_less_best_altermagnet_meV_per_magnetic_atom": -2.8}, "ground_state": {"method": "r²SCAN+U", "program": "dft", "energy_above_hull_meV_per_atom": 0, "magnetic_order": "antiferromagnetic"}, "notes_on_the_results": {"notes": ["In the calculated order, spins are opposed in all of the Mn1–Mn2 pairs at 3.17 Å and in all at 3.26 Å. An element's sites are numbered as they come in the structure. The real crystal's pattern can be another.", "It isn't an altermagnet, since an inversion takes one spin's atoms to the other's, which makes the two spins' bands the same at every k-point. Of the orders that were searched, the best altermagnet lies 2.8 meV per Mn higher. That compares the best order of each sort on the structure and k-points of the search's rougher runs, and so leaves out what each gains by relaxing.", "The remaining notes are on the crystal's structure and ground state.", "In rougher runs, whose k-points may differ, another magnetic order lies only 1.8 meV per Mn above the one that is given, and has a gap in r²SCAN+U that is about 0.3 eV narrower."]}}